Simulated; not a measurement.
{"formula": "Sc9MgIn2", "space_group": "P4/mmm", "property": "magnetic moments under pressure", "method": {"name": "r²SCAN, from cells of slightly less and more volume with the shape and atoms relaxed, at 0 K", "program": "dft", "known_error": "In our tests of r²SCAN on three strongly magnetic metals, the net moment's fall with pressure was within 12% of the measured one in two of them, but three times too small in YFe₂, and in 29 crystals whose d ln m/d ln V was 1 or more, another meta-GGA found no magnetic order in half, and typically differed by a factor of two in the rest."}, "notes": ["The remaining notes are on the crystal's structure and ground state.", "r²SCAN can give a metal moments that are too large, or that the real one lacks, and can choose the wrong order."], "structure": {"cell": {"a": 4.538, "c": 13.732}, "sites": [["Sc", "1a", 0, 0, 0], ["Sc", "2e", 0, 0.5, 0.5], ["Sc", "2g", 0, 0, 0.3364], ["Sc", "4i", 0, 0.5, 0.1715], ["Mg", "1c", 0.5, 0.5, 0], ["In", "2h", 0.5, 0.5, 0.335]], "relaxed_in": "r²SCAN", "starting_structure": "a calculated one from the Alexandria database"}, "values": {"log_moment_slope_with_log_volume": 0.33, "hydrostatic_bulk_modulus_GPa": 60.6}, "ground_state": {"method": "r²SCAN", "program": "dft", "energy_above_hull_meV_per_atom": 33, "magnetic_order": "ferromagnetic"}, "notes_on_the_results": {"notes": ["With 2% less and more volume (steps of 0.02 in ln V), and the shape and atoms relaxed, in the same magnetic order, the pressure changes by +1.26 and −1.17 GPa, which is a bulk modulus of 60.6 GPa. Each 1% of volume changes a by 0.34% and c by 0.32%.", "The integral of the spin density's size, which is 0.50 μB per atom, changes by −0.66% when squeezed and by +0.66% when stretched, so d ln m/d ln V is 0.33. The net moment changes by −0.024 and +0.024 μB per formula unit."]}, "run_times": {"this_property": ["r²SCAN relaxation in a fixed cell, 5 runs (12 atoms, 324 k-points, spin-polarised): from 22 s (1 step) to 42 s (4 steps) on 16 vCPUs (AMD EPYC), summing to 2.9 min."]}}